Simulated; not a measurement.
{"formula": "BaSnF6", "space_group": "R-3", "property": "point defect", "of": {"defect": "La on Ba's site"}, "method": {"name": "HSE06 supercell at one k-point, with the atoms held where r²SCAN left them after a search in PBEsol, and corrected for its size", "program": "VASP 6.6.1, with our DFT code for the band gap and the permittivities, and pydefect 0.10.1 for the correction", "known_error": "Twenty donors' levels were 0.13 eV from measured ones on average, but the eight deeper than 0.1 eV were 0.3 off and the worst 1.2."}, "notes": ["Charges from +1 to −1 were calculated, in a supercell of 64 atoms whose images lie 9.9 Å apart. There, at one mean-value k-point, away from Γ, VASP relaxed eleven defect structures with PBEsol, and then, with r²SCAN, the best at each charge that the defect held. A relaxation stops, often at its first step in the second functional, once it is predicted to gain under 4 meV more in the first or 8 meV in the second, and that gain is counted. One that runs out of steps may have up to 50 meV left. The size correction (after Kumagai and Oba) uses a static permittivity of 8.5 to 8.6 by axis.", "Where La has a partly filled d or f shell, its levels are less sure, since its structures and spins come from semilocal functionals, and a hybrid too can misplace such a shell.", "This La has its usual valence at a charge of +1, so at −1 the last electrons may be trapped on the host's atoms beside it. Only the nearest neighbours are listed, so longer bonds may be left out.", "The remaining notes are on the crystal's structure and ground state.", "The gap of a halide in r²SCAN is typically 25 to 35% too narrow, by our tests."], "caution": "Some of these results are doubtful; see the notes after them.", "values": {"host_band_gap_eV": 7.85, "stable_charges": [1, -1], "transition_levels": [{"charges": "+1/-1", "above_valence_band_eV": 6.37, "below_conduction_band_eV": 1.48}]}, "structure": {"cell": {"a": 7.407, "c": 7.383}, "sites": [["Ba", "3a", 0, 0, 0], ["Sn", "3b", 0, 0, 0.5], ["F", "18f", 0.0669, 0.2346, 0.6657]], "relaxed_in": "r²SCAN", "starting_structure": "a calculated one from the Materials Project"}, "ground_state": {"method": "r²SCAN", "program": "our DFT code", "energy_above_hull_meV_per_atom": 0, "magnetic_order": "none"}, "notes_on_the_results": {"notes": ["VASP then ran HSE06 on three of the defect's structures and on the perfect cell, with the atoms held. Those are the states that were stable in r²SCAN or might become so, with any other spin that lay lowest in PBEsol but that neither of the two could hold, and the hybrid hasn't tested any other charge. The valence-band top is the perfect cell's highest level, moved by r²SCAN's step from its k-point to the true top, and the gap of 7.8 eV is HSE06's by our DFT code. These values leave out spin–orbit coupling, which hardly changes the ground state's gap.", "As the Fermi level rises through the gap, the defect's charge goes from +1 to −1. (+1/−1) lies 6.37 eV above the valence-band top and 1.48 eV below the conduction-band bottom. It takes more than one electron at once (negative U), and there the charge 0 lies 0.54 eV higher.", "Counting from the valence-band top, the study from r²SCAN's energies, in the same gap, has (+1/0) at 5.74 eV; (0/−1) unsettled at 7.01 eV. That study's energy at a charge of 0 isn't plain r²SCAN's, whose self-interaction tends to spread a carrier. The trapped electron's energy is taken from its orbital, as calculated in the same structure without that carrier. Not all of that study's levels are settled.", "At a charge of +1, it has 12 F at 2.61 to 2.71 Å, where Ba had 12 F at 2.80 to 2.92 Å. At a charge of −1, it has 10 F at 2.30 to 3.01 Å, where Ba had 12 F at 2.80 to 2.92 Å (of which 2 F are now 3.12 to 3.16 Å away).", "With self-interaction taken out, the study in r²SCAN traps an electron 2.11 eV from the conduction-band bottom, at a charge of 0. Methods can differ by half an eV or more on such a carrier, even on one structure.", "HSE06 often makes so wide a gap too narrow, by a few tenths of an eV or, in the widest, by over 2 eV, so levels may lie further from one edge or both than is given, and one just inside the true gap may be missed."]}, "run_times": {"this_property": ["Our DFT code, r²SCAN single point (8 atoms, 81 k-points): 6 s on 4 vCPUs (AMD EPYC).", "Our DFT code, HSE06 single point (8 atoms, 54 k-points): 15 s on 16 vCPUs (AMD EPYC).", "Our DFT code, r²SCAN single point with band energies (8 atoms, 160 k-points, bands at 4 k-points): 7 s on 4 vCPUs (AMD EPYC).", "Our DFT code, r²SCAN DFPT Γ-point phonons, permittivity and Born charges with their ground state (8 atoms, 81 k-points, further k-points of its own for the field's response): 13 s on 16 vCPUs (AMD EPYC).", "pydefect, finite-size charge corrections, 16 runs: 2 to 4 s each on 4 vCPUs, summing to 42 s.", "Its runs, timed or not, include those on the perfect crystal, and the semilocal search for the defect's structures."]}}